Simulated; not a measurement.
{"material": "YAu on SiGe(001)", "family": "metallic compounds on silicon and germanium", "design": {"semiconductor": "SiGe", "face": "(001)", "contact": "YAu"}, "name": "YAu on SiGe(001)", "semiconductor": "SiGe", "semiconductor_face": "(001)", "contact": "YAu", "contact_structure": "relaxed from COD 1510318", "contact_space_group": "Pm-3m", "spin": "none, so any magnetic order is left out", "terminating_element": null, "segregated_element": null, "method": "Periodic cells of alternating semiconductor and contact, each with two interfaces and its own orientation of the contact, which takes the strain. The learned potential PET-MAD chose each cell's endings and arrangement. Our DFT code then relaxed all but the semiconductor's middle in r²SCAN (PAW, 480 eV). A barrier joins r²SCAN's Fermi level to the bulk's HSE06 band edges through the electrostatic potential in that middle, with spin–orbit coupling in the valence edge. It and the interface energy are means of the cell's two interfaces. The interface energy is against the bulk semiconductor and the strained contact, whose strain energy is the learned potential's, at the chemical potentials given, which are in the middle of any range that is left free, and against the pure element for any added atoms. That with no reservoir has each cell at the potentials that favour it least, of those that the two crystals allow. A relaxation has settled once its forces are under 0.12 eV/Å and the next step promises under 0.03 eV, or once they are under 0.35 eV/Å and two steps have gained under 0.03 eV.", "check_against_measurements": {"summary": "This method failed its comparison with measurements on such contacts. Against published barriers of 12 compound contacts on Si and Ge, half of them sputtered nitrides and most with one reading, it was 0.30 eV off (root mean square). The difference between two contacts was 0.36 eV off, which is worse than the 0.26 eV of predicting none, and had the right sign in only 7 of 18 pairs that differ by 0.2 eV or more. Three of the nitrides, including the worst miss, had an amorphous layer at the interface, which the calculation lacks, but it fails without them too. SiGe and interface energies are unchecked. So these values are this method's, and aren't known to be a real contact's.", "properties": {}}, "notes": ["every interface is clean and at 0 K; the search lets the outer 3 to 4 Å of each crystal mix, which for a reactive metal can take up most or all of the contact, as that may be only 11 Å thick", "the search is short and can miss the lowest arrangement, and the barriers have no image lowering or band bending", "the k-mesh is shifted to leave out the zone's centre, so states at a band's very edge aren't sampled; a negative barrier means that the Fermi level lies in the band, and its size is rough", "VASP supplied the band edges' small steps from the k-mesh to the true extrema, and the spin–orbit shift", "SiGe is an ordered crystal, which stands for the alloy with equal parts"], "caution": "Some of these results are doubtful; see the notes after them.", "electron_barrier_eV": 0.23, "hole_barrier_eV": 0.81, "hse06_band_gap_eV": 1.03, "interface_energy_J_per_m2": 0.08, "interface_energy_with_no_reservoir_J_per_m2": 0.59, "values_are": "means over the cells", "cells_without_a_result": 0, "barrier_standard_error_eV": 0.1, "barrier_standard_error_is": "from the 0.14 eV by which such a contact's cells usually scatter", "chemical_potentials_against_the_elements_eV": {"Si": 0.01, "Ge": 0.01, "Y": -0.94, "Au": -0.94}, "cells": [{"contact_face": "(100)", "contact_strains_percent": [-2.2, -2.2], "area_angstrom2": 61.5, "formula": "Au15Ge39Si36Y20", "electron_barrier_eV": 0.26, "hole_barrier_eV": 0.78, "interface_energy_J_per_m2": -0.05, "k_mesh": [4, 4, 1], "largest_force_eV_per_angstrom": 0.111, "relaxation_settled": true, "thickest_mixed_layer_angstrom": 2.8, "contact_atoms": 35, "contact_atoms_over_3.6_angstrom_from_the_semiconductors": 11, "structure_from_the_learned_potential": {"lattice_angstrom": [[7.841, 0.0, 0.0], [0.0, 7.841, 0.0], [1.424, -2.366, 38.885]], "species": ["Au", "Au", "Au", "Au", "Au", "Si", "Si", "Y", "Y", "Y", "Y", "Ge", "Ge", "Y", "Y", "Si", "Si", "Ge", "Ge", "Ge", "Ge", "Si", "Si", "Si", "Si", "Ge", "Ge", "Ge", "Ge", "Si", "Si", "Si", "Si", "Ge", "Ge", "Ge", "Ge", "Si", "Si", "Si", "Si", "Ge", "Ge", "Ge", "Ge", "Si", "Si", "Si", "Si", "Ge", "Ge", "Ge", "Ge", "Si", "Si", "Si", "Si", "Ge", "Ge", "Ge", "Ge", "Si", "Si", "Si", "Si", "Ge", "Ge", "Ge", "Ge", "Si", "Si", "Si", "Si", "Ge", "Ge", "Ge", "Ge", "Si", "Si", "Si", "Si", "Ge", "Ge", "Ge", "Ge", "Y", "Y", "Y", "Y", "Au", "Au", "Au", "Au", "Ge", "Au", "Y", "Y", "Y", "Y", "Y", "Au", "Au", "Au", "Au", "Au", "Y", "Y", "Y", "Y", "Y"], "cartesian_positions_angstrom": [[1.499, 2.553, -16.696], [7.305, 5.747, -16.523], [4.059, 4.29, -16.468], [5.816, 0.646, -16.316], [2.941, 7.499, -16.492], [1.965, 4.219, -14.685], [5.95, 4.195, -14.663], [3.902, 2.043, -14.509], [7.805, 2.04, -14.405], [3.965, 6.144, -13.941], [0.044, 6.11, -13.742], [1.965, 0.443, -12.99], [5.873, 0.438, -12.971], [1.975, 3.672, -11.827], [5.872, 3.695, -11.8], [3.911, 0.165, -11.542], [7.852, 0.205, -11.514], [3.919, 5.742, -10.668], [0.012, 5.756, -10.648], [3.922, 2.136, -10.26], [7.844, 2.171, -10.238], [5.881, 5.818, -9.177], [1.969, 5.819, -9.171], [1.967, 2.0, -8.887], [5.877, 1.997, -8.888], [1.962, 7.768, -7.687], [5.881, 7.765, -7.688], [5.879, 3.981, -7.584], [1.964, 3.982, -7.582], [3.921, 3.945, -6.212], [3.921, -0.025, -6.276], [-0.0, 3.944, -6.216], [0.0, -0.025, -6.277], [3.921, 5.881, -4.852], [3.921, 1.96, -4.852], [0.0, 5.881, -4.852], [0.0, 1.96, -4.852], [5.881, 1.96, -3.465], [5.881, 5.881, -3.465], [1.96, 1.96, -3.465], [1.96, 5.881, -3.465], [5.881, 3.921, -2.079], [5.881, 0.0, -2.079], [1.96, 3.921, -2.079], [1.96, 0.0, -2.079], [0.0, 0.0, -0.693], [0.0, 3.921, -0.693], [3.921, 0.0, -0.693], [3.921, 3.921, -0.693], [0.0, 1.96, 0.693], [0.0, 5.881, 0.693], [3.921, 1.96, 0.693], [3.921, 5.881, 0.693], [1.96, 5.881, 2.079], [1.96, 1.96, 2.079], [5.881, 5.881, 2.079], [5.881, 1.96, 2.079], [1.96, 0.0, 3.465], [1.96, 3.921, 3.465], [5.881, 0.0, 3.465], [5.881, 3.921, 3.465], [3.921, 3.921, 4.852], [3.921, 0.0, 4.852], [7.841, 3.921, 4.852], [7.841, 0.0, 4.852], [3.897, 5.878, 6.242], [3.895, 1.961, 6.244], [7.864, 5.88, 6.23], [7.863, 1.959, 6.253], [5.888, 5.881, 7.572], [5.872, 1.96, 7.595], [1.951, 5.87, 7.673], [1.964, 1.952, 7.696], [5.878, 3.934, 8.947], [5.876, 7.828, 8.947], [1.962, 7.816, 9.081], [1.954, 3.922, 9.092], [4.001, 3.975, 10.432], [7.764, 0.013, 10.414], [3.998, 7.761, 10.436], [7.752, 3.878, 10.438], [4.123, 1.957, 11.742], [7.73, 5.903, 11.87], [7.762, 1.916, 11.906], [4.044, 5.857, 11.997], [1.941, 3.98, 12.701], [1.972, 0.015, 12.716], [6.029, 3.817, 13.27], [5.884, 7.79, 13.343], [3.601, 2.193, 14.263], [0.107, 5.993, 14.672], [4.183, 5.343, 14.93], [1.046, 3.27, 15.445], [5.881, 1.822, 15.52], [2.582, -0.077, 15.543], [0.279, 0.782, 16.918], [4.98, 7.242, 17.006], [1.876, 5.501, 17.122], [6.526, 4.269, 16.904], [3.435, 2.499, 17.146], [2.472, 0.263, 18.961], [7.43, 6.474, 18.853], [4.192, 4.899, 18.909], [0.895, 3.037, 18.8], [5.956, 1.767, 18.747], [0.158, 0.885, 21.075], [5.065, 7.279, 20.509], [1.827, 5.705, 20.792], [6.51, 4.061, 20.605], [3.266, 2.659, 20.765]]}, "structure_relaxed_in_r2scan": {"lattice_angstrom": [[7.841, 0.0, 0.0], [0.0, 7.841, 0.0], [1.436, -2.324, 38.953]], "species": ["Au", "Au", "Au", "Au", "Au", "Si", "Si", "Y", "Y", "Y", "Y", "Ge", "Ge", "Y", "Y", "Si", "Si", "Ge", "Ge", "Ge", "Ge", "Si", "Si", "Si", "Si", "Ge", "Ge", "Ge", "Ge", "Si", "Si", "Si", "Si", "Ge", "Ge", "Ge", "Ge", "Si", "Si", "Si", "Si", "Ge", "Ge", "Ge", "Ge", "Si", "Si", "Si", "Si", "Ge", "Ge", "Ge", "Ge", "Si", "Si", "Si", "Si", "Ge", "Ge", "Ge", "Ge", "Si", "Si", "Si", "Si", "Ge", "Ge", "Ge", "Ge", "Si", "Si", "Si", "Si", "Ge", "Ge", "Ge", "Ge", "Si", "Si", "Si", "Si", "Ge", "Ge", "Ge", "Ge", "Y", "Y", "Y", "Y", "Au", "Au", "Au", "Au", "Ge", "Au", "Y", "Y", "Y", "Y", "Y", "Au", "Au", "Au", "Au", "Au", "Y", "Y", "Y", "Y", "Y"], "cartesian_positions_angstrom": [[1.511, 2.585, -16.7], [7.362, 5.638, -16.559], [4.055, 4.336, -16.499], [5.907, 0.332, -16.013], [3.014, 7.405, -16.598], [1.985, 4.237, -14.648], [5.923, 4.215, -14.682], [3.914, 2.06, -14.657], [7.804, 2.057, -14.438], [3.949, 6.176, -13.958], [0.022, 6.146, -13.798], [1.968, 0.476, -12.976], [5.845, 0.449, -12.978], [1.97, 3.634, -11.843], [5.869, 3.656, -11.854], [3.892, 0.122, -11.526], [7.841, 0.2, -11.521], [3.916, 5.713, -10.642], [-0.003, 5.757, -10.642], [3.926, 2.106, -10.286], [7.83, 2.157, -10.25], [5.875, 5.836, -9.166], [1.959, 5.834, -9.166], [1.964, 2.005, -8.9], [5.872, 2.005, -8.886], [1.961, 7.78, -7.684], [5.88, 7.778, -7.679], [5.876, 3.991, -7.592], [1.959, 3.989, -7.595], [3.918, 3.946, -6.221], [3.92, -0.022, -6.271], [-0.002, 3.944, -6.223], [0.001, -0.022, -6.272], [3.921, 5.881, -4.852], [3.921, 1.96, -4.852], [0.0, 5.881, -4.852], [0.0, 1.96, -4.852], [5.881, 1.96, -3.465], [5.881, 5.881, -3.465], [1.96, 1.96, -3.465], [1.96, 5.881, -3.465], [5.881, 3.921, -2.079], [5.881, 0.0, -2.079], [1.96, 3.921, -2.079], [1.96, 0.0, -2.079], [0.0, 0.0, -0.693], [0.0, 3.921, -0.693], [3.921, 0.0, -0.693], [3.921, 3.921, -0.693], [0.0, 1.96, 0.693], [0.0, 5.881, 0.693], [3.921, 1.96, 0.693], [3.921, 5.881, 0.693], [1.96, 5.881, 2.079], [1.96, 1.96, 2.079], [5.881, 5.881, 2.079], [5.881, 1.96, 2.079], [1.96, 0.0, 3.465], [1.96, 3.921, 3.465], [5.881, 0.0, 3.465], [5.881, 3.921, 3.465], [3.921, 3.921, 4.852], [3.921, 0.0, 4.852], [7.841, 3.921, 4.852], [7.841, 0.0, 4.852], [3.902, 5.879, 6.244], [3.902, 1.963, 6.247], [7.855, 5.881, 6.232], [7.858, 1.96, 6.254], [5.886, 5.888, 7.588], [5.874, 1.965, 7.61], [1.948, 5.876, 7.659], [1.965, 1.959, 7.688], [5.872, 3.94, 8.972], [5.881, 7.837, 8.975], [1.959, 7.821, 9.064], [1.949, 3.934, 9.081], [3.976, 3.968, 10.424], [7.784, 0.014, 10.415], [3.981, 7.782, 10.423], [7.763, 3.911, 10.436], [4.115, 1.96, 11.766], [7.74, 5.914, 11.897], [7.804, 1.937, 11.907], [4.024, 5.865, 11.985], [1.952, 3.981, 12.718], [1.97, 0.023, 12.717], [5.997, 3.804, 13.242], [5.871, 7.79, 13.3], [3.556, 2.19, 14.31], [0.192, 5.992, 14.672], [4.138, 5.175, 15.08], [1.104, 3.306, 15.492], [5.858, 1.797, 15.51], [2.632, -0.14, 15.522], [0.292, 0.756, 16.818], [4.996, 7.218, 17.01], [1.818, 5.514, 17.204], [6.532, 4.248, 16.878], [3.444, 2.492, 17.177], [2.482, 0.221, 18.905], [7.396, 6.536, 18.891], [4.182, 4.905, 18.948], [0.906, 2.991, 18.774], [6.022, 1.729, 18.738], [0.131, 0.877, 21.081], [5.016, 7.274, 20.527], [1.81, 5.76, 20.916], [6.595, 4.125, 20.595], [3.282, 2.678, 20.75]]}}, {"contact_face": "(110)", "contact_strains_percent": [3.8, -2.2], "area_angstrom2": 92.2, "formula": "Au26Ge53Si48Y31", "electron_barrier_eV": 0.2, "hole_barrier_eV": 0.84, "interface_energy_J_per_m2": 0.21, "rough_electron_barriers_at_the_semiconductors_upper_and_lower_faces_from_the_field_in_its_middle_eV": [0.07, 0.32], "k_mesh": [4, 4, 1], "largest_force_eV_per_angstrom": 0.086, "relaxation_settled": true, "thickest_mixed_layer_angstrom": 2.5, "contact_atoms": 57, "contact_atoms_over_3.6_angstrom_from_the_semiconductors": 30, "structure_from_the_learned_potential": {"lattice_angstrom": [[3.921, 7.841, 0.0], [-7.841, 7.841, 0.0], [1.257, -5.614, 37.644]], "species": ["Au", "Au", "Y", "Au", "Y", "Y", "Au", "Y", "Au", "Y", "Au", "Au", "Au", "Au", "Au", "Y", "Y", "Y", "Y", "Y", "Y", "Ge", "Ge", "Ge", "Ge", "Ge", "Ge", "Si", "Si", "Si", "Si", "Si", "Si", "Ge", "Ge", "Ge", "Ge", "Ge", "Ge", "Si", "Si", "Si", "Si", "Si", "Si", "Ge", "Ge", "Ge", "Ge", "Ge", "Ge", "Si", "Si", "Si", "Si", "Si", "Si", "Ge", "Ge", "Ge", "Ge", "Ge", "Ge", "Si", "Si", "Si", "Si", "Si", "Si", "Ge", "Ge", "Ge", "Ge", "Ge", "Ge", "Si", "Si", "Si", "Si", "Si", "Si", "Ge", "Ge", "Ge", "Ge", "Ge", "Ge", "Si", "Si", "Si", "Si", "Si", "Si", "Ge", "Ge", "Ge", "Ge", "Ge", "Ge", "Si", "Si", "Si", "Si", "Si", "Si", "Ge", "Ge", "Ge", "Ge", "Ge", "Ge", "Si", "Si", "Si", "Si", "Si", "Si", "Y", "Y", "Y", "Y", "Y", "Y", "Ge", "Ge", "Ge", "Ge", "Ge", "Y", "Y", "Au", "Au", "Y", "Y", "Au", "Au", "Au", "Au", "Y", "Y", "Y", "Y", "Y", "Au", "Au", "Au", "Au", "Au", "Y", "Y", "Y", "Y", "Y", "Au", "Au", "Au", "Au", "Au"], "cartesian_positions_angstrom": [[0.432, 11.713, -15.245], [-0.623, 4.991, -15.523], [-3.184, 6.822, -15.411], [2.734, 6.817, -15.421], [-0.021, 7.928, -15.173], [-2.334, 13.122, -15.116], [-2.631, 9.774, -14.894], [-1.13, 1.981, -15.326], [-6.244, 8.418, -15.131], [-5.67, 11.56, -14.944], [0.492, 5.65, -13.099], [-4.11, 5.716, -13.017], [-4.276, 13.36, -13.018], [-0.041, 9.946, -13.147], [0.435, 2.356, -13.001], [-5.868, 7.866, -12.103], [1.967, 7.981, -11.949], [-1.921, 7.848, -11.916], [-2.132, 11.739, -11.656], [-1.846, 4.015, -11.992], [-5.833, 11.786, -11.076], [-3.907, 9.64, -10.585], [-3.897, 5.865, -10.443], [-3.899, 13.956, -10.441], [-0.005, 6.059, -10.479], [-0.004, 9.882, -10.484], [-0.006, 1.885, -10.423], [-1.995, 9.756, -9.086], [-1.938, 13.744, -9.053], [-1.945, 5.899, -9.052], [1.944, 9.816, -9.062], [-5.821, 9.688, -9.035], [1.954, 6.01, -9.015], [-1.973, 11.744, -7.674], [-5.863, 11.761, -7.687], [-1.949, 3.932, -7.644], [-1.96, 7.84, -7.625], [-5.865, 7.804, -7.576], [1.938, 7.91, -7.577], [-0.004, 0.003, -6.227], [0.017, 3.92, -6.27], [-0.02, 7.846, -6.219], [-3.926, 3.92, -6.267], [-3.903, 7.843, -6.222], [-3.921, 11.764, -6.265], [0.0, 1.96, -4.852], [0.0, 5.881, -4.852], [0.0, 9.802, -4.852], [-3.921, 5.881, -4.852], [-3.921, 9.802, -4.852], [-3.921, 13.722, -4.852], [-1.96, 13.722, -3.465], [-5.881, 9.802, -3.465], [1.96, 5.881, -3.465], [1.96, 9.802, -3.465], [-1.96, 5.881, -3.465], [-1.96, 9.802, -3.465], [-5.881, 7.841, -2.079], [1.96, 3.921, -2.079], [1.96, 7.841, -2.079], [-1.96, 3.921, -2.079], [-1.96, 7.841, -2.079], [-1.96, 11.762, -2.079], [-3.921, 3.921, -0.693], [-3.921, 7.841, -0.693], [-3.921, 11.762, -0.693], [0.0, 0.0, -0.693], [0.0, 3.921, -0.693], [0.0, 7.841, -0.693], [-3.921, 5.881, 0.693], [-3.921, 9.802, 0.693], [-3.921, 13.722, 0.693], [0.0, 1.96, 0.693], [0.0, 5.881, 0.693], [0.0, 9.802, 0.693], [1.96, 9.802, 2.079], [-1.96, 5.881, 2.079], [-1.96, 9.802, 2.079], [-5.881, 5.881, 2.079], [-5.881, 9.802, 2.079], [1.96, 5.881, 2.079], [-1.96, 3.921, 3.465], [-1.96, 7.841, 3.465], [-1.96, 11.762, 3.465], [-5.881, 7.841, 3.465], [1.96, 3.921, 3.465], [1.96, 7.841, 3.465], [0.0, 0.0, 4.852], [0.0, 3.921, 4.852], [0.0, 7.841, 4.852], [-3.921, 3.921, 4.852], [-3.921, 7.841, 4.852], [-3.921, 11.762, 4.852], [-0.01, 1.956, 6.253], [0.014, 5.878, 6.226], [0.003, 9.8, 6.257], [-3.901, 5.882, 6.224], [-3.914, 9.809, 6.273], [-3.954, 13.717, 6.24], [-5.885, 5.918, 7.569], [-1.934, 5.821, 7.606], [-5.892, 9.826, 7.653], [1.935, 5.87, 7.663], [1.953, 9.788, 7.658], [-1.943, 9.791, 7.683], [-1.917, 11.86, 8.978], [-5.885, 7.836, 9.01], [-1.853, 7.739, 9.004], [-1.878, 3.9, 9.057], [1.879, 7.827, 9.058], [1.831, 3.921, 9.067], [-3.847, 4.093, 10.443], [-3.886, 7.692, 10.366], [-3.926, 15.632, 10.425], [-3.946, 11.843, 10.384], [0.0, 7.786, 10.629], [-0.092, 3.833, 10.724], [-1.991, 9.855, 11.118], [1.907, 5.791, 11.577], [-5.841, 9.815, 11.694], [1.928, 9.714, 11.892], [-1.884, 13.744, 11.869], [-1.866, 5.84, 12.026], [-0.17, 11.49, 12.799], [-3.733, 8.03, 12.718], [3.918, 7.763, 12.803], [-3.833, 11.823, 12.8], [0.237, 3.73, 13.471], [-2.294, 9.849, 14.586], [2.743, 6.231, 14.933], [-0.214, 6.055, 14.493], [-0.583, 1.485, 14.931], [-2.442, 3.854, 15.121], [-5.696, 7.997, 14.936], [-5.147, 10.969, 14.919], [0.479, 8.72, 14.979], [-3.032, 6.768, 14.99], [-1.644, 12.76, 15.034], [-3.533, 12.019, 17.339], [1.807, 9.035, 17.531], [-4.379, 5.773, 17.558], [0.95, 2.892, 17.185], [-1.205, 7.267, 17.201], [-3.814, 8.934, 17.225], [1.402, 5.855, 17.559], [-0.839, 10.562, 17.123], [-3.394, 15.348, 17.326], [-1.709, 4.282, 17.917], [3.108, 6.546, 19.772], [0.684, 11.386, 20.234], [-5.495, 8.18, 19.763], [0.009, 4.97, 20.195], [-2.298, 9.701, 19.792], [-5.257, 11.225, 19.715], [0.272, 8.005, 19.877], [-1.955, 12.852, 20.103], [-0.264, 1.95, 19.801], [-2.703, 6.575, 20.082]]}, "structure_relaxed_in_r2scan": {"lattice_angstrom": [[3.921, 7.841, 0.0], [-7.841, 7.841, 0.0], [1.328, -5.58, 37.633]], "species": ["Au", "Au", "Y", "Au", "Y", "Y", "Au", "Y", "Au", "Y", "Au", "Au", "Au", "Au", "Au", "Y", "Y", "Y", "Y", "Y", "Y", "Ge", "Ge", "Ge", "Ge", "Ge", "Ge", "Si", "Si", "Si", "Si", "Si", "Si", "Ge", "Ge", "Ge", "Ge", "Ge", "Ge", "Si", "Si", "Si", "Si", "Si", "Si", "Ge", "Ge", "Ge", "Ge", "Ge", "Ge", "Si", "Si", "Si", "Si", "Si", "Si", "Ge", "Ge", "Ge", "Ge", "Ge", "Ge", "Si", "Si", "Si", "Si", "Si", "Si", "Ge", "Ge", "Ge", "Ge", "Ge", "Ge", "Si", "Si", "Si", "Si", "Si", "Si", "Ge", "Ge", "Ge", "Ge", "Ge", "Ge", "Si", "Si", "Si", "Si", "Si", "Si", "Ge", "Ge", "Ge", "Ge", "Ge", "Ge", "Si", "Si", "Si", "Si", "Si", "Si", "Ge", "Ge", "Ge", "Ge", "Ge", "Ge", "Si", "Si", "Si", "Si", "Si", "Si", "Y", "Y", "Y", "Y", "Y", "Y", "Ge", "Ge", "Ge", "Ge", "Ge", "Y", "Y", "Au", "Au", "Y", "Y", "Au", "Au", "Au", "Au", "Y", "Y", "Y", "Y", "Y", "Au", "Au", "Au", "Au", "Au", "Y", "Y", "Y", "Y", "Y", "Au", "Au", "Au", "Au", "Au"], "cartesian_positions_angstrom": [[0.452, 11.72, -15.182], [-0.61, 4.981, -15.566], [-3.195, 6.781, -15.462], [2.757, 6.812, -15.468], [-0.013, 7.892, -15.208], [-2.348, 13.146, -15.127], [-2.54, 9.652, -14.804], [-1.105, 1.969, -15.338], [-6.257, 8.401, -15.093], [-5.678, 11.575, -14.908], [0.452, 5.671, -13.098], [-4.133, 5.758, -13.028], [-4.244, 13.331, -13.009], [-0.036, 9.852, -13.138], [0.416, 2.326, -12.984], [-5.872, 7.862, -12.016], [1.979, 7.953, -11.907], [-1.939, 7.836, -11.877], [-2.137, 11.713, -11.654], [-1.898, 4.013, -12.08], [-5.836, 11.779, -11.11], [-3.914, 9.67, -10.523], [-3.917, 5.907, -10.444], [-3.903, 13.956, -10.431], [0.002, 6.099, -10.463], [0.01, 9.966, -10.48], [-0.009, 1.869, -10.423], [-1.973, 9.765, -9.063], [-1.952, 13.743, -9.041], [-1.947, 5.879, -9.055], [1.949, 9.803, -9.06], [-5.85, 9.697, -9.0], [1.959, 5.991, -8.995], [-1.97, 11.747, -7.658], [-5.865, 11.756, -7.665], [-1.951, 3.92, -7.65], [-1.953, 7.825, -7.63], [-5.873, 7.797, -7.566], [1.933, 7.899, -7.575], [-0.01, 0.002, -6.222], [0.008, 3.918, -6.263], [-0.021, 7.842, -6.216], [-3.92, 3.92, -6.263], [-3.9, 7.842, -6.224], [-3.918, 11.763, -6.257], [0.0, 1.96, -4.852], [0.0, 5.881, -4.852], [0.0, 9.802, -4.852], [-3.921, 5.881, -4.852], [-3.921, 9.802, -4.852], [-3.921, 13.722, -4.852], [-1.96, 13.722, -3.465], [-5.881, 9.802, -3.465], [1.96, 5.881, -3.465], [1.96, 9.802, -3.465], [-1.96, 5.881, -3.465], [-1.96, 9.802, -3.465], [-5.881, 7.841, -2.079], [1.96, 3.921, -2.079], [1.96, 7.841, -2.079], [-1.96, 3.921, -2.079], [-1.96, 7.841, -2.079], [-1.96, 11.762, -2.079], [-3.921, 3.921, -0.693], [-3.921, 7.841, -0.693], [-3.921, 11.762, -0.693], [0.0, 0.0, -0.693], [0.0, 3.921, -0.693], [0.0, 7.841, -0.693], [-3.921, 5.881, 0.693], [-3.921, 9.802, 0.693], [-3.921, 13.722, 0.693], [0.0, 1.96, 0.693], [0.0, 5.881, 0.693], [0.0, 9.802, 0.693], [1.96, 9.802, 2.079], [-1.96, 5.881, 2.079], [-1.96, 9.802, 2.079], [-5.881, 5.881, 2.079], [-5.881, 9.802, 2.079], [1.96, 5.881, 2.079], [-1.96, 3.921, 3.465], [-1.96, 7.841, 3.465], [-1.96, 11.762, 3.465], [-5.881, 7.841, 3.465], [1.96, 3.921, 3.465], [1.96, 7.841, 3.465], [0.0, 0.0, 4.852], [0.0, 3.921, 4.852], [0.0, 7.841, 4.852], [-3.921, 3.921, 4.852], [-3.921, 7.841, 4.852], [-3.921, 11.762, 4.852], [-0.021, 1.954, 6.25], [-0.005, 5.884, 6.219], [-0.007, 9.795, 6.249], [-3.931, 5.888, 6.215], [-3.928, 9.808, 6.27], [-3.972, 13.718, 6.239], [-5.908, 5.938, 7.564], [-1.969, 5.837, 7.571], [-5.906, 9.824, 7.645], [1.912, 5.888, 7.654], [1.938, 9.789, 7.646], [-1.957, 9.798, 7.656], [-1.961, 11.876, 8.975], [-5.905, 7.843, 9.033], [-1.888, 7.735, 8.99], [-1.92, 3.92, 9.017], [1.895, 7.838, 9.071], [1.775, 3.922, 9.057], [-3.882, 4.211, 10.401], [-3.906, 7.656, 10.371], [-3.928, 15.38, 10.417], [-4.001, 11.801, 10.369], [-0.015, 7.747, 10.578], [-0.14, 3.758, 10.651], [-1.991, 9.846, 11.051], [1.859, 5.717, 11.667], [-5.87, 9.796, 11.696], [1.914, 9.609, 11.891], [-1.873, 13.69, 12.006], [-1.838, 5.805, 12.038], [-0.148, 11.402, 12.729], [-3.68, 8.045, 12.699], [3.928, 7.75, 12.794], [-3.858, 11.769, 12.757], [0.289, 3.691, 13.548], [-2.258, 9.898, 14.547], [2.826, 6.29, 14.993], [-0.132, 6.023, 14.463], [-0.52, 1.514, 14.897], [-2.478, 3.832, 15.093], [-5.617, 8.039, 14.977], [-5.112, 11.035, 14.93], [0.522, 8.69, 14.961], [-2.928, 6.794, 14.947], [-1.535, 12.784, 15.01], [-3.468, 12.011, 17.323], [1.857, 9.08, 17.511], [-4.301, 5.774, 17.53], [0.966, 2.96, 17.158], [-1.135, 7.254, 17.17], [-3.642, 8.893, 17.24], [1.479, 5.896, 17.597], [-0.821, 10.542, 17.085], [-3.371, 15.444, 17.33], [-1.668, 4.295, 17.913], [3.194, 6.535, 19.759], [0.762, 11.474, 20.286], [-5.403, 8.198, 19.71], [0.058, 4.974, 20.218], [-2.182, 9.74, 19.786], [-5.242, 11.272, 19.705], [0.337, 7.959, 19.827], [-1.842, 12.892, 20.104], [-0.173, 1.896, 19.771], [-2.676, 6.637, 20.079]]}}], "notes_on_the_results": {"notes": ["at electron barriers under 0.13 eV the Fermi level is inside r²SCAN's own conduction band, whose electrons may hold the barrier up", "in all of its cells the two crystals have mixed, so the interface isn't abrupt: the barrier there is that of the mixed layer found, and not of the contact's own crystal and face, and the interface energy includes the heat of that reaction, as far as this thin cell and short search let it go", "the search could add or remove atoms at the chemical potentials given, as if from a reservoir, and the interface energy includes what that gained; had the two crystals been their only source, with pure elements left over, the same cells would give 0.59 J/m², or less if those elements reacted in turn"]}, "run_times": ["structure search with the learned potential PET-MAD, 2 runs (110 to 158 atoms): 505 to 527 s each on 16 vCPUs (AMD EPYC).", "r²SCAN relaxation in our DFT code, 2 runs (110 to 158 atoms): 74 to 295 s each on 16 vCPUs (AMD EPYC).", "r²SCAN single point in our DFT code (110 atoms): 561 s on 16 vCPUs (AMD EPYC).", "r²SCAN single point in our DFT code (158 atoms): 234 s on 60 vCPUs (AMD EPYC)."]}